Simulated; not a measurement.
{"formula": "La11Ir4In9", "space_group": "Cmmm", "property": "Mössbauer parameters", "of": {"nucleus": "193Ir"}, "method": {"name": "r²SCAN", "program": "dft", "known_error": "These runs use's own PAW data, which differ from the ground state's."}, "notes": ["Spin–orbit coupling is left out, which can move the gradients at and beside Ir and In. In our tests it moved some heavy elements' by next to nothing, and Bi's in Bi₂Se₃ by over half."], "structure": {"cell": {"a": 15.131, "b": 22.495, "c": 3.937}, "sites": [["La", "2a", 0, 0, 0], ["La", "4g", 0.3138, 0, 0], ["La", "4i", 0, 0.1628, 0], ["La", "4i", 0, 0.3761, 0], ["La", "8p", 0.2481, 0.1693, 0], ["Ir", "8q", 0.1579, 0.3964, 0.5], ["In", "2c", 0.5, 0, 0.5], ["In", "8q", 0.0997, 0.2658, 0.5], ["In", "8q", 0.1503, 0.0685, 0.5]], "relaxed_in": "r²SCAN", "starting_structure": "a calculated one from the Alexandria database"}, "values": {"sites": {"Ir": {"isomer_shift_mm_per_s": 1.96, "quadrupole_splitting_mm_per_s": 6.12, "Vzz_1e21_V_per_m2": 37.9, "asymmetry": 0.54, "Vzz_axis": "along c"}}}, "ground_state": {"method": "r²SCAN", "program": "dft", "energy_above_hull_meV_per_atom": 0, "magnetic_order": "none"}, "notes_on_the_results": {"notes": ["The parameters are for atoms at rest. Velocities are for the γ ray of 73 keV. The splitting has the sign of eQVzz, for the ground level's tabulated quadrupole moment Q of +751 mb (Stone, IAEA, INDC(NDS)-0833, 2021).", "By Löwdin's projections in the DFT code, Ir's d orbitals hold 8.09 electrons, and dxy + dx²−y² − (dxz + dyz)/2 − dz² is +0.01, with z along the axis of Vzz. These counts move charge from anions to cations, so they compare only between sites with like neighbours, and to about 0.03 electron. A positive imbalance makes Vzz more positive, but uneven p orbitals, which aren't counted, often outweigh it.", "The isomer shift is against Ir metal, from the density at the nucleus by a straight line that is fitted to the measured shifts of 7 sites. So few sites make the known error itself unsure, and five of them are complex ions, which we calculated in salts of our own choice."]}, "run_times": {"this_property": ["r²SCAN single point with electric field gradients (24 atoms, 264 k-points): 3.9 min on 4 vCPUs (Intel Xeon).", "r²SCAN single point with electric field gradients on a coarser k-mesh as a check (24 atoms, 168 k-points): 2.7 min on 4 vCPUs (Intel Xeon).", "r²SCAN single point (24 atoms, 168 k-points): 90 s on 16 vCPUs (Intel Xeon).", "Together these used 50 vCPU-minutes."]}}